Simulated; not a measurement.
{"formula": "Hf5Al11", "space_group": "P4mm", "property": "optical response and colour of a metal", "method": {"name": "r²SCAN", "program": "dft", "known_error": "In our tests on 21 metals, its reflectance near 633 nm missed the measured one by 4 percentage points in the median, but by 19 to 28 in copper, TiN and AuAl₂, and in an earlier test by 38 in VN."}, "notes": ["The spectrum is that of independent particles, without local fields or spin–orbit coupling. The free electrons' damping isn't calculated, but taken as 0.1 eV. The transitions between bands are smeared by 0.1 eV, and their lifetimes, which would smooth peaks and dips, are left out.", "A reflectance is a flat surface's at normal incidence, and the colour is that of its mirror reflection in daylight. They and ε are means over polarisations. The film is free-standing and has that mean ε, and the sunlight is AM1.5G. The sphere is far smaller than the wavelength, and a value for a range is a mean over photon energy.", "The lowest plasmon is taken as the first energy at which ε₁ rises through zero with an ε₂ under 2, or under 5 if that zero is sharp. The strongest peak of energy loss can lie far higher. Over 8 eV ε₁ often grazes zero, so the plasmon can be many eV wide, and another zero could have counted. Its energy hasn't been tested against measurement."], "structure": {"cell": {"a": 4.043, "c": 16.943}, "sites": [["Hf", "1a", 0, 0, 0], ["Hf", "1a", 0, 0, 0.2382], ["Hf", "1a", 0, 0, 0.481], ["Hf", "1b", 0.5, 0.5, 0.4976], ["Hf", "1b", 0.5, 0.5, 0.7386], ["Al", "1a", 0, 0, 0.7421], ["Al", "1b", 0.5, 0.5, 0.2408], ["Al", "1b", 0.5, 0.5, 0.9916], ["Al", "2c", 0.5, 0, 0.1176], ["Al", "2c", 0.5, 0, 0.3631], ["Al", "2c", 0.5, 0, 0.6167], ["Al", "2c", 0.5, 0, 0.8684]], "relaxed_in": "r²SCAN", "starting_structure": "a guess, made by putting other elements into another crystal's structure, and relaxing or resizing it with learned potentials"}, "values": {"unscreened_plasma_energy_of_free_electrons_eV": 3.58, "least_unscreened_plasma_energy_over_polarisations_eV": 1.96, "polarisation_of_plasmon_and_onset": "across c", "lowest_plasmon_eV": 16.71, "interband_onset_eV": null, "reflectance_percent": {"450 nm": 56, "550 nm": 56, "633 nm": 57, "650 nm": 58}, "permittivity_at_633_nm": {"ε1": 1.7, "ε2": 27}, "interband_ε2": {"0.5 eV": 63, "0.75 eV": 47, "1 eV": 36, "1.25 eV": 32, "1.5 eV": 30, "2 eV": 27, "3 eV": 19, "5 eV": 12}, "colour_CIELAB": {"L*": 80, "a*": 2, "b*": 0, "C*": 2}, "sunlight_absorbed_by_an_opaque_piece_percent": 41, "daylight_through_a_10_nm_film_percent": 18, "width_of_hyperbolic_range_eV": 0.0, "absorption_of_a_small_sphere_in_water_um2_per_um3": {"400 to 700 nm": 11, "700 to 1350 nm": 4.3}, "mean_interband_ε2_from_800_to_2500_nm": 40}, "ground_state": {"method": "r²SCAN", "program": "dft", "energy_above_hull_meV_per_atom": 73, "magnetic_order": "none"}, "notes_on_the_results": {"notes": ["The free electrons' plasma energy is 3.58 eV (4.2 across c and 2.0 along c). The plasmon is given for light polarised across c, where the crystal conducts best. That polarisation's ε₁ first rises through zero at 1.10 eV, but with an ε₂ of 29 that is too damped to count as a plasmon. The lowest zero that is sharp, or has little loss, is the plasmon at 16.71 eV.", "For light polarised across c, the ε₂ of the transitions between bands is already over 1 at 0.3 eV, the lowest energy that is looked at, so no onset is given. A clear window, in which it stays under 1 just above the plasmon, is looked for only where the plasmon lies under 5 eV.", "At 633 nm, by axis, ε is 3.5 + 25i across c and −1.9 + 30i along c. Depending on the polarisation, it reflects 55% across c and 61% along c, a contrast of 6 points.", "The absorption of a small sphere of it in water has no strong, clear peak between 0.5 and 5 eV, but rises to 44 μm² per μm³ by 5 eV. The sphere's plasmon needs ε₁ near −3.5 and a small ε₂.", "From 1.73 eV to 2.89 eV, ε₁ is negative for one polarisation and positive for another, and that is the widest of several such stretches. But to count as hyperbolic it has to be larger in size than ε₂ in both, and no such range is 0.05 eV wide. Within that stretch it comes nearest at 2.10 eV, where ε is 2.3 + 25i across c and −2.7 + 28i along c."]}, "run_times": {"this_property": ["r²SCAN single point with independent-particle optics (16 atoms, 256 k-points, 128-point k-mesh for the optics, 191 bands, k·p interpolation between the k-points): 3.3 min on 4 vCPUs (Intel Xeon)."]}}